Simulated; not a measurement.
{"material": "amorphous Hf₀.₆Si₀.₄O₂ on monolayer WSe₂", "family": "amorphous insulators on monolayer channels", "design": {"channel": "WSe2", "host": "Hf", "guest": "Si", "share": 0.4, "nitrogen": 0}, "what": "one periodic stack of amorphous Hf₀.₆Si₀.₄O₂ and monolayer WSe₂, with two interfaces", "formula": "Hf25W12H8O88Se24Si17", "method": "A stack is periodic, with one perfect trigonal prismatic sheet of 12 formula units between the two faces of a film of the insulator. The film was melted and quenched alone by the learned potential PET-MAD, with every mass set to 25 u, and four hydrogens on each face, which extra anions balance (two H₂O in an oxide). Restraints kept it within 21 Å, the anions apart, and each hydrogen on an anion near its face. That potential, with D3's dispersion, laid the sheet on the film and set the stack's height. Then r²SCAN+rVV10 relaxed its atoms for up to about eight steps at Γ, and r²SCAN at one other k-point lined up the sheet and the film's middle by the potentials at their atoms. The insulator's edges are medians over 6 cells of the glass alone, which PET-MAD quenched and r²SCAN relaxed. They are from PBE0 with 1/ε∞ of exact exchange, in one snapshot of PET-MAD's zero-point and 300 K vibrations. The sheet is cut from the 2H crystal, as r²SCAN+rVV10 relaxes that. Its edges are the free sheet's in HSE06, each moved as spin–orbit coupling moves r²SCAN's. The code is our DFT code, but for the crystal, the spin–orbit shifts and the glass's ε∞, which are VASP's.", "check_against_measurements": {"summary": "This method failed its check, against 20 barriers for holes by photoemission on MoS₂ and WS₂ of one or more layers. A change of insulator was 1.31 eV off (root mean square), where 0.5 was allowed and predicting no change gives 1.28. The values were 1.0 eV off, and the worst, one each of TiO₂ and ZnO, 2.5 eV. Three changes of channel on silica were 0.95 eV off, against 0.57. Six conduction edges by internal photoemission were from 0.4 eV too low to 1.4 eV too high. These figures are from before hydrogen was tethered to the anions in the melt. The channel's gap, which the barrier for electrons subtracts, is unchecked, as are the density, the permittivity and the bonds.", "properties": {}}, "caveats": ["The barriers rest on the dipoles of the film's faces, which the potential and the assumed amount of hydrogen set, and the standard errors leave that out. The potential feels no long-range field, and nothing keeps a film unpolarised. So a stack's barriers are for the film's middle, between faces whose own can differ by 2 eV. An insulator that is grown on a sheet may meet it quite differently, and its screening of the sheet's gap isn't included.", "A stack has a gap if r²SCAN gives it over 0.3 eV at its one k-point. The others are averaged in, and the mean is unsound if they are the majority.", "By our own rule, a cell is partly crystallised if its cations' strongest Bragg peak is over half a perfect crystal's. Glassy ones have 0.15 to 0.4 of it, and some lie between.", "The hybrid's gaps of these glasses can miss those of real films by about 2 eV either way. Silica's is 9.9 eV against a measured 8.9 (Afanas'ev and Stesmans, 2000).", "The quick quench leaves defects in some films, such as molecules of water, or silicon with under four anions."], "this_stack": {"electron_barrier_ev": 1.795, "hole_barrier_ev": 3.809, "r2scan_gap_at_one_k_point_ev": 2.08}, "mean_of_all_stacks": {"electron_barrier_ev": 1.664, "hole_barrier_ev": 3.944, "percent_with_a_gap": 100.0}, "partly_crystallised": false, "strongest_bragg_peak_of_the_cations": 0.362, "closest_pair_across_without_hydrogen": {"atoms": "Se–O", "angstrom": 3.02}, "hydrogens_on_no_anion": 0, "oxygens_with_two_or_more_hydrogens": 1, "silicons_with_under_four_anions": 0, "quench_ps": 13.8, "structure_from_learned_potential": {"lattice_angstrom": [[11.424, 0.0, 0.0], [-5.712, 9.894, 0.0], [0.0, 0.0, 25.767]], "sites_fractional": [["W", 0.1807, 0.6841, 0.0624], ["Se", 0.848, 0.3515, 0.9986], ["Se", 0.8468, 0.3508, 0.1277], ["W", 0.3484, 0.0188, 0.0631], ["Se", 0.0137, 0.6851, 0.9985], ["Se", 0.0147, 0.6836, 0.1273], ["W", 0.1807, 0.1859, 0.0645], ["Se", 0.8481, 0.8514, 0.9985], ["Se", 0.8455, 0.8509, 0.1273], ["W", 0.347, 0.5173, 0.0629], ["Se", 0.0153, 0.1848, 0.999], ["Se", 0.0121, 0.1841, 0.1284], ["W", 0.5149, 0.8512, 0.0615], ["Se", 0.1803, 0.517, 0.9982], ["Se", 0.1809, 0.5186, 0.1274], ["W", 0.5138, 0.3516, 0.0633], ["Se", 0.1799, 0.0197, 0.0008], ["Se", 0.1811, 0.0168, 0.1284], ["W", 0.6801, 0.684, 0.0626], ["Se", 0.3464, 0.35, 0.9988], ["Se", 0.3481, 0.3526, 0.1282], ["W", 0.8471, 0.0181, 0.0629], ["Se", 0.5137, 0.683, 0.9976], ["Se", 0.5138, 0.6852, 0.1269], ["W", 0.6807, 0.1847, 0.0628], ["Se", 0.3463, 0.8516, 0.9978], ["Se", 0.3502, 0.8514, 0.1255], ["W", 0.8469, 0.5175, 0.063], ["Se", 0.5138, 0.1855, 0.9985], ["Se", 0.5146, 0.1847, 0.1278], ["W", 0.0129, 0.8505, 0.0638], ["Se", 0.6804, 0.5172, 0.9982], ["Se", 0.6808, 0.5183, 0.1276], ["W", 0.0141, 0.3511, 0.0633], ["Se", 0.6818, 0.0192, 0.9977], ["Se", 0.6796, 0.0171, 0.127], ["Si", 0.4071, 0.5458, 0.5899], ["O", 0.889, 0.0808, 0.7642], ["O", 0.1603, 0.7989, 0.4587], ["Hf", 0.7135, 0.6803, 0.377], ["O", 0.5564, 0.777, 0.7307], ["Si", 0.153, 0.887, 0.5087], ["O", 0.8117, 0.2487, 0.4882], ["O", 0.7668, 0.306, 0.3821], ["O", 0.3679, 0.5737, 0.7727], ["O", 0.9411, 0.5768, 0.7566], ["Si", 0.1457, 0.7037, 0.6032], ["O", 0.6096, 0.0263, 0.3528], ["O", 0.2771, 0.7955, 0.6382], ["Hf", 0.8056, 0.4646, 0.4247], ["Hf", 0.1451, 0.7331, 0.7127], ["O", 0.1864, 0.9387, 0.8945], ["O", 0.7151, 0.7564, 0.4455], ["O", 0.0405, 0.5544, 0.4171], ["O", 0.7078, 0.6899, 0.6747], ["Si", 0.5174, 0.1544, 0.7534], ["O", 0.1432, 0.777, 0.7933], ["Hf", 0.0142, 0.4336, 0.6382], ["O", 0.4724, 0.7927, 0.4053], ["Hf", 0.6238, 0.0662, 0.502], ["O", 0.3252, 0.2212, 0.3956], ["Si", 0.2755, 0.463, 0.4905], ["Si", 0.0181, 0.633, 0.8144], ["Hf", 0.6899, 0.6892, 0.5983], ["Hf", 0.065, 0.8956, 0.8371], ["O", 0.6482, 0.2425, 0.718], ["Hf", 0.1035, 0.5935, 0.4936], ["Hf", 0.7387, 0.4125, 0.5475], ["O", 0.2472, 0.4115, 0.3513], ["O", 0.6395, 0.3389, 0.6233], ["Hf", 0.5846, 0.5963, 0.7298], ["O", 0.5599, 0.1136, 0.4371], ["Hf", 0.4648, 0.3715, 0.4478], ["Hf", 0.1421, 0.2443, 0.3898], ["O", 0.6362, 0.4821, 0.3967], ["O", 0.0997, 0.3309, 0.7563], ["O", 0.6327, 0.8493, 0.6284], ["O", 0.8137, 0.0716, 0.2564], ["O", 0.0617, 0.5304, 0.8385], ["Si", 0.9545, 0.2556, 0.4768], ["O", 0.9354, 0.6869, 0.848], ["Si", 0.8676, 0.0456, 0.8257], ["O", 0.126, 0.7662, 0.5506], ["O", 0.6504, 0.3881, 0.4778], ["O", 0.133, 0.5666, 0.5783], ["Si", 0.9922, 0.9622, 0.3544], ["Hf", 0.522, 0.758, 0.4756], ["O", 0.0245, 0.9029, 0.5067], ["Hf", 0.2493, 0.4577, 0.7089], ["Hf", 0.4756, 0.3255, 0.6559], ["Hf", 0.1459, 0.8695, 0.2657], ["Hf", 0.4673, 0.8285, 0.663], ["O", 0.802, 0.8792, 0.562], ["O", 0.4493, 0.5338, 0.4682], ["O", 0.1214, 0.3388, 0.6513], ["O", 0.2958, 0.0138, 0.5236], ["O", 0.5173, 0.0313, 0.8817], ["O", 0.0854, 0.4033, 0.4961], ["O", 0.9776, 0.8331, 0.2345], ["O", 0.8737, 0.2652, 0.6796], ["O", 0.8096, 0.322, 0.8022], ["Hf", 0.6972, 0.1997, 0.6382], ["Hf", 0.9849, 0.3412, 0.8123], ["O", 0.0229, 0.6427, 0.6456], ["O", 0.2939, 0.6162, 0.4813], ["Si", 0.4274, 0.7338, 0.77], ["O", 0.7649, 0.5881, 0.5686], ["Si", 0.2781, 0.7177, 0.2746], ["O", 0.5249, 0.6701, 0.5559], ["O", 0.3981, 0.3796, 0.2583], ["Hf", 0.3811, 0.5111, 0.2997], ["Hf", 0.8787, 0.9423, 0.4822], ["Si", 0.4057, 0.157, 0.5498], ["O", 0.2875, 0.4431, 0.5535], ["O", 0.7282, 0.0812, 0.5806], ["O", 0.8477, 0.8468, 0.3349], ["O", 0.2797, 0.5837, 0.259], ["O", 0.5585, 0.1713, 0.5509], ["O", 0.9837, 0.2498, 0.4153], ["O", 0.5465, 0.2706, 0.8006], ["O", 0.4753, 0.8776, 0.5152], ["O", 0.9948, 0.0019, 0.415], ["O", 0.0749, 0.1096, 0.3277], ["O", 0.5262, 0.1946, 0.3434], ["O", 0.8934, 0.6565, 0.3874], ["Si", 0.7683, 0.9727, 0.6018], ["Si", 0.5573, 0.9689, 0.8324], ["O", 0.1347, 0.5469, 0.7014], ["O", 0.5445, 0.0213, 0.6626], ["O", 0.9617, 0.1324, 0.505], ["O", 0.4591, 0.8061, 0.8259], ["O", 0.1826, 0.0386, 0.7883], ["O", 0.6303, 0.4494, 0.71], ["O", 0.3647, 0.1734, 0.6086], ["Hf", 0.0954, 0.7312, 0.3852], ["O", 0.9168, 0.9409, 0.8428], ["O", 0.4193, 0.8064, 0.3061], ["O", 0.9517, 0.1896, 0.857], ["O", 0.8553, 0.3583, 0.5908], ["O", 0.1589, 0.9104, 0.7008], ["O", 0.5015, 0.4831, 0.6106], ["Si", 0.4639, 0.8867, 0.3616], ["O", 0.1571, 0.1448, 0.701], ["O", 0.9029, 0.5217, 0.4992], ["O", 0.242, 0.3278, 0.4578], ["O", 0.1493, 0.705, 0.3117], ["Hf", 0.7426, 0.4284, 0.7628], ["O", 0.2832, 0.058, 0.2739], ["O", 0.3425, 0.7806, 0.7323], ["O", 0.8873, 0.0378, 0.6438], ["O", 0.101, 0.9019, 0.3456], ["Hf", 0.3343, 0.089, 0.348], ["O", 0.3871, 0.1421, 0.7212], ["O", 0.7033, 0.9535, 0.4756], ["O", 0.3711, 0.604, 0.6427], ["O", 0.4082, 0.4266, 0.7061], ["O", 0.516, 0.0301, 0.7826], ["O", 0.5555, 0.63, 0.3322], ["Si", 0.214, 0.0562, 0.7269], ["O", 0.7072, 0.9926, 0.8377], ["O", 0.6918, 0.5771, 0.7931], ["O", 0.4123, 0.2744, 0.5143], ["Si", 0.6257, 0.1655, 0.3799], ["O", 0.3359, 0.9175, 0.3714], ["Hf", 0.9901, 0.1651, 0.6984], ["O", 0.2525, 0.7999, 0.2287], ["H", 0.9048, 0.844, 0.248], ["H", 0.3597, 0.2845, 0.2523], ["H", 0.8947, 0.1056, 0.277], ["H", 0.7427, 0.046, 0.2817], ["H", 0.7578, 0.6396, 0.8179], ["H", 0.5523, 0.2402, 0.835], ["H", 0.2824, 0.9731, 0.8952], ["H", 0.56, 0.0337, 0.9145]]}, "structure_after_r2scan": {"lattice_angstrom": [[11.424, 0.0, 0.0], [-5.712, 9.894, 0.0], [0.0, 0.0, 25.767]], "sites_fractional": [["W", 0.2111, 0.7541, 0.0595], ["Se", 0.8783, 0.4213, 0.9947], ["Se", 0.8778, 0.4208, 0.1247], ["W", 0.3781, 0.0885, 0.0599], ["Se", 0.0434, 0.7534, 0.995], ["Se", 0.0451, 0.7543, 0.1242], ["W", 0.2107, 0.2553, 0.0608], ["Se", 0.8784, 0.9213, 0.9946], ["Se", 0.8777, 0.9212, 0.1241], ["W", 0.3778, 0.5884, 0.0597], ["Se", 0.0457, 0.2552, 0.9951], ["Se", 0.0434, 0.2546, 0.1254], ["W", 0.5448, 0.9214, 0.0594], ["Se", 0.2109, 0.5873, 0.9946], ["Se", 0.2113, 0.5883, 0.1246], ["W", 0.5446, 0.4215, 0.0599], ["Se", 0.2112, 0.0904, 0.996], ["Se", 0.2109, 0.087, 0.1251], ["W", 0.7112, 0.7546, 0.0594], ["Se", 0.377, 0.4207, 0.9954], ["Se", 0.3785, 0.4227, 0.1249], ["W", 0.8788, 0.0883, 0.0597], ["Se", 0.5444, 0.7544, 0.9945], ["Se", 0.5448, 0.7552, 0.1245], ["W", 0.7113, 0.2549, 0.0597], ["Se", 0.3775, 0.9213, 0.9951], ["Se", 0.3787, 0.9214, 0.1241], ["W", 0.8778, 0.5873, 0.0598], ["Se", 0.5444, 0.2548, 0.9949], ["Se", 0.5449, 0.2547, 0.1247], ["W", 0.0444, 0.921, 0.0597], ["Se", 0.7115, 0.5877, 0.9949], ["Se", 0.7117, 0.5886, 0.1246], ["W", 0.0446, 0.4211, 0.0598], ["Se", 0.7121, 0.0885, 0.995], ["Se", 0.7114, 0.0878, 0.1245], ["Si", 0.3963, 0.5265, 0.591], ["O", 0.898, 0.0379, 0.7594], ["O", 0.1423, 0.7849, 0.4588], ["Hf", 0.6935, 0.6597, 0.3778], ["O", 0.527, 0.7224, 0.7363], ["Si", 0.1383, 0.8701, 0.51], ["O", 0.7949, 0.2302, 0.4942], ["O", 0.7515, 0.2848, 0.3852], ["O", 0.3018, 0.5449, 0.7815], ["O", 0.9455, 0.5633, 0.7591], ["Si", 0.1344, 0.6876, 0.6043], ["O", 0.591, 0.0061, 0.3544], ["O", 0.2711, 0.7766, 0.6371], ["Hf", 0.7897, 0.447, 0.425], ["Hf", 0.1359, 0.7135, 0.7141], ["O", 0.191, 0.9363, 0.8982], ["O", 0.6976, 0.7346, 0.4473], ["O", 0.0298, 0.541, 0.4171], ["O", 0.7158, 0.6722, 0.6732], ["Si", 0.5221, 0.1349, 0.7533], ["O", 0.1456, 0.7634, 0.7955], ["Hf", 0.0144, 0.4073, 0.636], ["O", 0.4553, 0.7738, 0.4072], ["Hf", 0.6074, 0.0415, 0.5049], ["O", 0.3035, 0.2006, 0.3967], ["Si", 0.2584, 0.4427, 0.4922], ["Si", 0.0209, 0.6208, 0.8178], ["Hf", 0.6807, 0.6639, 0.5973], ["Hf", 0.0735, 0.8846, 0.8397], ["O", 0.6549, 0.2244, 0.7189], ["Hf", 0.0895, 0.5785, 0.4935], ["Hf", 0.7242, 0.3798, 0.5465], ["O", 0.2264, 0.3953, 0.3541], ["O", 0.6267, 0.3132, 0.6257], ["Hf", 0.6034, 0.5863, 0.7309], ["O", 0.5458, 0.0901, 0.4402], ["Hf", 0.4486, 0.3514, 0.4477], ["Hf", 0.1224, 0.2261, 0.3913], ["O", 0.6197, 0.4618, 0.3976], ["O", 0.0865, 0.3052, 0.7536], ["O", 0.6252, 0.8249, 0.6334], ["O", 0.8496, 0.0304, 0.249], ["O", 0.0605, 0.5186, 0.8439], ["Si", 0.9377, 0.2373, 0.4807], ["O", 0.9383, 0.6759, 0.8503], ["Si", 0.8714, 0.0204, 0.8215], ["O", 0.114, 0.7475, 0.5506], ["O", 0.6347, 0.3653, 0.4774], ["O", 0.1194, 0.5496, 0.5789], ["Si", 0.9728, 0.945, 0.3553], ["Hf", 0.5074, 0.7361, 0.4764], ["O", 0.0097, 0.8862, 0.5099], ["Hf", 0.2458, 0.4432, 0.711], ["Hf", 0.4684, 0.3085, 0.6591], ["Hf", 0.1301, 0.8605, 0.2645], ["Hf", 0.455, 0.8056, 0.6646], ["O", 0.7839, 0.8534, 0.5615], ["O", 0.4333, 0.513, 0.4691], ["O", 0.125, 0.3202, 0.6514], ["O", 0.2815, 0.9957, 0.5262], ["O", 0.5459, 0.0337, 0.8773], ["O", 0.0689, 0.3852, 0.4995], ["O", 0.9707, 0.8511, 0.236], ["O", 0.8737, 0.2388, 0.6779], ["O", 0.8245, 0.3047, 0.7986], ["Hf", 0.6934, 0.1796, 0.6408], ["Hf", 0.9993, 0.3332, 0.8149], ["O", 0.0156, 0.6387, 0.6473], ["O", 0.2779, 0.5958, 0.4826], ["Si", 0.4014, 0.703, 0.7746], ["O", 0.7446, 0.5556, 0.5667], ["Si", 0.2584, 0.7025, 0.2741], ["O", 0.5144, 0.649, 0.5566], ["O", 0.3709, 0.3566, 0.2624], ["Hf", 0.3569, 0.4926, 0.3011], ["Hf", 0.8641, 0.924, 0.4828], ["Si", 0.3918, 0.1407, 0.5512], ["O", 0.275, 0.4242, 0.555], ["O", 0.7143, 0.055, 0.5832], ["O", 0.8261, 0.8287, 0.3393], ["O", 0.2556, 0.565, 0.2604], ["O", 0.5444, 0.154, 0.551], ["O", 0.9648, 0.2307, 0.4191], ["O", 0.5555, 0.2483, 0.8021], ["O", 0.4616, 0.8534, 0.5191], ["O", 0.9825, 0.9859, 0.4166], ["O", 0.0467, 0.0924, 0.3282], ["O", 0.5102, 0.1776, 0.3485], ["O", 0.876, 0.6381, 0.3876], ["Si", 0.7566, 0.9469, 0.6037], ["Si", 0.5632, 0.9502, 0.8296], ["O", 0.1261, 0.5273, 0.6973], ["O", 0.5378, 0.9995, 0.6651], ["O", 0.9437, 0.1119, 0.508], ["O", 0.4521, 0.7892, 0.8276], ["O", 0.1855, 0.0258, 0.7891], ["O", 0.6309, 0.4271, 0.7121], ["O", 0.3562, 0.1611, 0.6102], ["Hf", 0.0782, 0.7155, 0.3848], ["O", 0.9208, 0.9209, 0.8445], ["O", 0.3984, 0.7861, 0.3075], ["O", 0.9494, 0.166, 0.8518], ["O", 0.8454, 0.3375, 0.5929], ["O", 0.1624, 0.8964, 0.7023], ["O", 0.49, 0.4637, 0.6132], ["Si", 0.4456, 0.8666, 0.3629], ["O", 0.1708, 0.1372, 0.7002], ["O", 0.8883, 0.4988, 0.499], ["O", 0.2231, 0.308, 0.4592], ["O", 0.1307, 0.6927, 0.311], ["Hf", 0.747, 0.4082, 0.7643], ["O", 0.2726, 0.043, 0.2764], ["O", 0.3357, 0.7641, 0.7327], ["O", 0.8845, 0.0144, 0.6417], ["O", 0.0841, 0.8882, 0.346], ["Hf", 0.3186, 0.0701, 0.3504], ["O", 0.3925, 0.1287, 0.7225], ["O", 0.6882, 0.934, 0.4757], ["O", 0.3596, 0.5849, 0.6431], ["O", 0.4163, 0.4283, 0.7124], ["O", 0.5175, 0.0067, 0.7795], ["O", 0.5313, 0.6061, 0.3352], ["Si", 0.2188, 0.0427, 0.728], ["O", 0.7085, 0.9617, 0.8288], ["O", 0.7034, 0.5597, 0.7951], ["O", 0.3965, 0.2554, 0.5144], ["Si", 0.6099, 0.1442, 0.3829], ["O", 0.3187, 0.8985, 0.3738], ["Hf", 0.992, 0.1418, 0.6964], ["O", 0.237, 0.7872, 0.2283], ["H", 0.9213, 0.9005, 0.2376], ["H", 0.3395, 0.2639, 0.2532], ["H", 0.9221, 0.068, 0.2745], ["H", 0.775, 0.0309, 0.2659], ["H", 0.7695, 0.6203, 0.8209], ["H", 0.5552, 0.2138, 0.8366], ["H", 0.2814, 0.9557, 0.9061], ["H", 0.6007, 0.0503, 0.9081]]}, "definitions": "The barrier for holes is the channel's valence edge less the insulator's, and that for electrons is the insulator's conduction edge less the channel's. By our own rule, the glass's valence edge passes over one filled level for every 20 anions, which in oxides usually puts it 0.2 to 0.7 eV under the highest, and with nitrogen can put it further. Its conduction edge passes over up to as many empty levels that are spread over fewer than ten atoms.", "run_times": ["r²SCAN and HSE06 on the channel in our DFT code, 2 runs (3 to 12 atoms): 24 to 45 s each on 16 vCPUs (AMD EPYC, Intel Xeon).", "melt, quench and vibrations of the glass with PET-MAD, 6 runs (105 atoms): 1,187 to 1,259 s each on 4 vCPUs (Intel Xeon).", "r²SCAN relaxation of the glass in our DFT code, 6 runs (105 atoms): 178 to 429 s each on 16 vCPUs (AMD EPYC, Intel Xeon).", "levels of the glass in our DFT code, once with HSE06 and twice with dielectric-dependent PBE0, 6 runs (105 atoms): 356 to 573 s each on 16 vCPUs (AMD EPYC, Intel Xeon).", "melt and quench of the film with PET-MAD, 16 runs (138 atoms): 2,014 to 2,903 s each on 4 vCPUs (AMD EPYC).", "relaxation of the sheet on the film with PET-MAD and D3, 16 runs (174 atoms): 457 to 804 s each on 4 vCPUs (AMD EPYC).", "r²SCAN+rVV10 relaxation of the stack in our DFT code, 16 runs (174 atoms): 129 to 276 s each on 16 vCPUs (AMD EPYC, Intel Xeon)."]}